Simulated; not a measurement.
{"formula": "C8H14Cl2N2O2Pd", "space_group": "P-1", "property": "band gap", "method": {"name": "HSE06, without phonons or spin–orbit coupling, but for the values that name the coupling", "program": "dft", "known_error": "In our tests on crystals of molecules or rare-gas atoms, HSE06's gap was 2 to 4.6 eV narrower than our G₀W₀'s and 3.8 narrower than one measured band gap, though 0.3 above one edge of absorption."}, "notes": ["If this gap lies between the filled and the empty d levels of Pd, excitations within that shell can absorb light far below it.", "Coordinates of k are in the reciprocal axes of the conventional cell."], "structure": {"cell": {"a": 7.353, "b": 8.4, "c": 9.39, "alpha": 85.25, "beta": 81.33, "gamma": 84.96}, "sites": [["N", "2i", 0.0911, 0.7727, 0.0551], ["N", "2i", 0.3926, 0.2888, 0.5546], ["H", "2i", 0.0241, 0.2667, 0.7266], ["H", "2i", 0.0371, 0.4103, 0.171], ["H", "2i", 0.0884, 0.0568, 0.5829], ["H", "2i", 0.1484, 0.3386, 0.8543], ["H", "2i", 0.1823, 0.5029, 0.2699], ["H", "2i", 0.1697, 0.2952, 0.4372], ["H", "2i", 0.2834, 0.9506, 0.4896], ["H", "2i", 0.369, 0.8609, 0.8582], ["H", "2i", 0.3193, 0.6966, 0.7688], ["H", "2i", 0.3775, 0.1953, 0.3561], ["H", "2i", 0.3693, 0.8526, 0.2145], ["H", "2i", 0.414, 0.1819, 0.8919], ["H", "2i", 0.4764, 0.6536, 0.2097], ["H", "2i", 0.497, 0.6711, 0.88], ["Pd", "1a", 0, 0, 0], ["Pd", "1h", 0.5, 0.5, 0.5], ["C", "2i", 0.0115, 0.3247, 0.8276], ["C", "2i", 0.108, 0.5172, 0.177], ["C", "2i", 0.2268, 0.6847, 0.9926], ["C", "2i", 0.2356, 0.0592, 0.5439], ["C", "2i", 0.2894, 0.2155, 0.4582], ["C", "2i", 0.3623, 0.7317, 0.8679], ["C", "2i", 0.4071, 0.1937, 0.6673], ["C", "2i", 0.4992, 0.2203, 0.7912], ["O", "2i", 0.2457, 0.5331, 0.0472], ["O", "2i", 0.3285, 0.0558, 0.672], ["Cl", "2i", 0.1464, 0.0934, 0.1734], ["Cl", "2i", 0.2053, 0.6257, 0.5279]], "relaxed_in": "r²SCAN+rVV10", "starting_structure": "a measured one from the Crystallography Open Database"}, "values": {"band_gap_eV": 4.1, "gap_type": "direct", "valence_top_at": "zone-boundary point k = (0, 0.5, 0.5)", "conduction_bottom_at": "zone-boundary point k = (0, 0.5, 0.5)", "least_direct_gap_eV": 4.1, "band_gap_with_spin_orbit_eV": 4.06}, "ground_state": {"method": "r²SCAN+rVV10", "program": "dft", "energy_above_hull_meV_per_atom": 217, "band_gap_eV": 2.68, "magnetic_order": "none"}, "notes_on_the_results": {"notes": ["The valence bands are as high at the zone-boundary point k = (0.5, 0.5, 0), to within 0.01 eV.", "The gap with spin–orbit coupling is HSE06's, less the 0.04 eV that the coupling takes from the gap in r²SCAN on this structure.", "The remaining notes are on the crystal's structure and ground state.", "Its volume ends 6% smaller than in the measured structure from which it began. The calculation leaves out thermal and zero-point expansion."]}, "run_times": {"this_property": ["HSE06 single point with band energies (58 atoms, 3×3×3 k-mesh, bands at 7 k-points): 98 s on 32 vCPUs (Intel Xeon).", "r²SCAN single point, 2 runs (58 atoms): 17 s (3×3×3 k-mesh) and 29 s (72 k-points) on 16 vCPUs (Intel Xeon).", "r²SCAN single point with band energies, 2 runs (58 atoms, 3×3×3 k-mesh): 25 s (bands at 22 k-points) and 77 s (bands at 90 k-points) on 16 vCPUs (Intel Xeon).", "r²SCAN+SOC single point with band energies (58 atoms, 3×3×3 k-mesh, with a search for the band edges over many further k-points): 41 s on 16 vCPUs (AMD EPYC).", "Together these used 1.7 vCPU-hours.", "Of these, the runs added for a study of the band edges with spin–orbit coupling (methods run: r²SCAN, r²SCAN+SOC) used 50 vCPU-minutes.", "A calculation may also rest on runs that weren't added for it."]}}